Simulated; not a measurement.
{"material": "amorphous SiO₂/largely crystalline HfO₂ with an oxide layer of 75% Ba and 25% Gd", "family": "dipole layers between amorphous silica and largely crystalline hafnia", "design": {"dopant": "Gd", "codopant": "Ba", "share": 75}, "added_cations_1e14_per_cm2": {"Ba": 5.44, "Gd": 1.81}, "method": "Learned potentials made this structure. NEP89 quenched the two films, and PET-MAD relaxed them, and then, with every mass set to 25 u, melted the middle of the stack at 5000 K, held it at 3200 K for 4.5 ps, cooled it to 1400 K in 9 ps and then to 100 K, and relaxed it. r²SCAN in VASP at 420 eV (PAW, Γ point, dipole correction) then relaxed it for up to 12 steps, towards 0.12 eV/Å. Atoms tagged 0 stayed where the potentials put them, and those tagged 2 moved as one body. A threshold shift is the vacuum step of a blank, which is the same stack with a layer of HfO₂, less this stack's. The learned potential is poor for open 4f shells, so it melted Y in place of Gd, and only the DFT relaxation tells the two apart. There Gd is trivalent, with its 4f electrons held in the core, so their levels are left out of the gap. Our DFT code has no PAW file of Eu, Gd or Yb with 4f in the core, so VASP calculated these cells. The undoped ones are our DFT code's.", "check_against_measurements": "This method missed its check: for six elements, differences between mean shifts were 0.32 V off, where 0.25 was allowed and predicting no change gives 0.44. That supports a large change's direction, and not its size. The other quantities are unchecked. No measured shift was compared for Ba. Measured with Gd alone, in other stacks: about −0.35 V from a cap of unknown dose, though +0.11 V without the gate's silicon overlayer (Caraveo-Frescas et al., Applied Physics Letters, 2012).", "limits": "There is no silicon channel, gate metal or fixed charge, and the layer was put at the interface by hand. The potentials have no explicit long-range electrostatics. PET-MAD's energies favour large dipoles more than r²SCAN's do, so it probably exaggerates differences between layers. The slab's free faces can set its gap. The melt's height is fixed by an assumed volume for each oxide, which the added thickness mostly repeats.", "note": "This is one small glass. Its step scatters from glass to glass by 0.6 to 1.2 V, depending on the layer, so only the mean of many is a prediction. A state's shares are of its weight inside VASP's PAW spheres, and another division would give other shares.", "zero_of_the_shifts": "The blank only adds HfO₂ to HfO₂, which should shift nothing, yet its vacuum step lies 0.26 ± 0.05 V from that of the stack with no layer, for an unknown cause. So the zero of these shifts is unsure by about that much, and those from the blank were mostly more negative than the measured ones.", "threshold_shift_of_all_cells_V": {"mean": -1.005, "standard_error": 0.079, "cells": 126, "mean_from_the_stack_with_no_layer": -0.74}, "r2SCAN": {"vacuum_step_hafnia_less_silica_eV": 0.066, "slab_gap_eV": 3.828, "highest_filled_state_shares": {"O": 0.9, "Si": 0.0, "Hf": 0.08, "Ba": 0.02, "Gd": 0.0}, "lowest_empty_state_shares": {"O": 0.56, "Si": 0.27, "Hf": 0.03, "Ba": 0.06, "Gd": 0.07}, "threshold_shift_V": -1.016, "largest_force_left_eV_per_angstrom": 0.231, "dopants": {"Ba": {"effective_coordination_number": 4.99, "oxygen_bond_angstrom": 2.689, "share_of_its_oxygens_on_Si": 0.58, "share_of_its_oxygens_on_Hf": 0.46}, "Gd": {"effective_coordination_number": 5.45, "oxygen_bond_angstrom": 2.3, "share_of_its_oxygens_on_Si": 0.33, "share_of_its_oxygens_on_Hf": 0.75}}, "Si_O_Si_bridges": 44, "oxygens_on_one_Si": 9, "O_O_bonds": 0}, "structure_from_the_learned_potentials": {"cell_angstrom": [10.5, 10.5, 30.0], "elements": "O O O O Si O O Si O O O Si O O Si O O Si O O O O O O O O O O Si O Si O Si O O Si O Si O O O O Si O Si O O Si O O Si Si Si O O Si O O O O O Si Si O Si Si O Si Si Si O O O O O O O O O O Hf Hf Hf Hf Hf O Hf O O Hf Hf O O O O O O O O Hf O O O Hf Hf O Hf O O Hf Hf O Hf O O Hf O O O O O O Hf O O Hf Hf Hf O O Hf Hf Hf O Hf O O O O O O O O O O O O Ba Gd O O Ba Ba O Ba O O Gd Ba Ba O", "tags": "01000010101100001000110010110110011101110110101010101000111111100011011021212121222121112212122222112212122111122221211112211211211122221111122111111111111111111", "positions_angstrom": [[1.927, 1.31, 7.881], [6.392, 2.084, 14.67], [3.949, 4.829, 6.11], [0.362, 1.265, 5.76], [1.901, 1.433, 6.248], [4.692, 8.739, 5.626], [3.447, 8.867, 12.068], [2.369, 4.428, 6.24], [1.002, 9.354, 12.032], [0.579, 6.617, 7.684], [1.094, 5.857, 12.218], [2.394, 10.328, 12.478], [9.398, 4.539, 7.461], [5.057, 4.369, 8.311], [8.849, 8.543, 6.306], [2.846, 0.21, 5.734], [2.134, 8.032, 9.983], [0.757, 1.27, 8.998], [10.086, 7.746, 5.584], [2.122, 8.178, 6.105], [6.319, 9.897, 14.149], [8.904, 5.566, 11.804], [7.41, 8.107, 5.673], [7.438, 3.297, 8.686], [5.238, 2.51, 10.159], [5.612, 6.641, 6.92], [4.757, 7.998, 9.843], [3.525, 6.213, 11.27], [5.364, 5.053, 6.88], [10.42, 3.544, 12.019], [6.118, 8.802, 15.364], [6.166, 9.104, 7.744], [8.04, 3.655, 7.209], [4.838, 7.852, 15.078], [0.086, 5.071, 9.802], [8.626, 8.187, 9.488], [9.86, 1.13, 8.193], [0.878, 8.899, 10.473], [8.218, 0.866, 13.134], [0.899, 2.403, 10.088], [2.357, 2.89, 5.686], [8.027, 9.452, 10.238], [7.425, 5.979, 11.142], [6.804, 4.389, 6.399], [1.297, 2.644, 11.692], [1.598, 4.3, 7.696], [1.285, 1.282, 12.489], [5.981, 8.136, 6.436], [5.879, 1.046, 12.144], [1.528, 5.65, 5.485], [4.845, 1.074, 10.896], [9.491, 1.085, 6.606], [6.009, 3.739, 9.46], [8.904, 10.156, 6.154], [3.611, 9.394, 7.932], [0.962, 7.053, 6.166], [3.344, 0.799, 11.374], [10.065, 7.963, 10.286], [7.759, 6.833, 9.811], [0.75, 10.303, 9.684], [6.572, 4.665, 10.669], [6.654, 0.914, 13.63], [3.492, 7.798, 10.868], [8.875, 8.168, 7.88], [4.966, 9.235, 8.823], [0.256, 5.11, 8.199], [6.715, 6.708, 12.362], [10.4, 5.084, 11.414], [3.306, 9.262, 6.332], [2.692, 5.3, 12.347], [5.288, 0.061, 9.705], [8.444, 2.309, 6.386], [2.592, 6.631, 24.453], [2.645, 0.154, 20.833], [2.588, 1.382, 24.456], [4.295, 0.562, 18.642], [6.09, 9.071, 24.511], [7.803, 0.507, 18.647], [4.337, 1.421, 22.501], [2.318, 2.62, 20.173], [9.591, 5.26, 22.981], [4.34, 2.674, 24.086], [0.841, 7.923, 24.083], [0.676, 4.316, 16.583], [7.839, 7.924, 24.083], [0.949, 0.184, 18.735], [0.866, 6.756, 20.236], [9.564, 0.18, 20.856], [7.839, 1.424, 22.501], [0.84, 2.673, 24.084], [0.867, 1.258, 20.399], [2.591, 9.071, 24.515], [0.993, 7.977, 18.631], [0.842, 4.145, 22.695], [0.836, 1.422, 22.499], [2.591, 3.822, 24.513], [9.589, 6.628, 24.453], [7.838, 6.673, 22.498], [9.888, 2.574, 20.121], [2.568, 9.288, 18.939], [6.088, 6.63, 24.453], [9.59, 3.819, 24.506], [2.498, 7.909, 20.595], [2.593, 0.01, 22.986], [8.524, 6.564, 16.485], [6.09, 1.381, 24.456], [6.09, 5.26, 22.982], [0.778, 5.048, 18.799], [9.505, 5.396, 20.846], [7.901, 6.831, 20.361], [4.179, 1.591, 20.332], [7.84, 9.396, 22.695], [6.09, 0.01, 22.986], [9.591, 9.068, 24.507], [6.091, 3.822, 24.51], [7.995, 1.509, 20.339], [4.338, 6.671, 22.496], [4.594, 8.56, 19.374], [3.989, 5.88, 18.649], [7.522, 3.269, 19.54], [6.096, 5.948, 20.822], [4.34, 4.144, 22.696], [4.34, 7.922, 24.083], [10.257, 5.903, 15.698], [2.531, 3.728, 17.177], [7.841, 2.674, 24.084], [6.03, 9.848, 18.741], [9.282, 4.217, 19.177], [4.34, 9.394, 22.697], [2.604, 5.4, 20.847], [2.905, 4.279, 19.063], [4.248, 6.826, 20.344], [9.592, 0.009, 22.984], [0.844, 9.396, 22.697], [2.591, 5.259, 22.983], [7.84, 4.146, 22.694], [6.076, 0.572, 20.714], [7.09, 5.169, 15.583], [9.148, 8.326, 16.907], [8.23, 5.952, 18.465], [9.679, 7.866, 20.47], [9.591, 1.377, 24.456], [0.839, 6.67, 22.499], [7.32, 8.481, 19.477], [7.343, 7.721, 15.065], [6.125, 9.516, 16.787], [9.393, 3.691, 17.238], [2.574, 1.202, 16.122], [5.684, 6.104, 14.202], [4.643, 3.244, 19.367], [2.626, 10.254, 14.053], [8.239, 1.318, 10.581], [8.691, 8.748, 13.013], [3.444, 5.489, 13.746], [6.244, 3.311, 17.314], [2.799, 9.34, 17.021], [2.517, 3.726, 11.841], [9.568, 9.277, 18.773], [8.855, 3.25, 14.387], [2.264, 7.912, 15.168], [0.664, 2.952, 15.259]]}, "structure_after_r2SCAN": {"cell_angstrom": [10.5, 10.5, 30.0], "elements": "O O O O Si O O Si O O O Si O O Si O O Si O O O O O O O O O O Si O Si O Si O O Si O Si O O O O Si O Si O O Si O O Si Si Si O O Si O O O O O Si Si O Si Si O Si Si Si O O O O O O O O O O Hf Hf Hf Hf Hf O Hf O O Hf Hf O O O O O O O O Hf O O O Hf Hf O Hf O O Hf Hf O Hf O O Hf O O O O O O Hf O O Hf Hf Hf O O Hf Hf Hf O Hf O O O O O O O O O O O O Ba Gd O O Ba Ba O Ba O O Gd Ba Ba O", "tags": "01000010101100001000110010110110011101110110101010101000111111100011011021212121222121112212122222112212122111122221211112211211211122221111122111111111111111111", "positions_angstrom": [[1.927, 1.31, 7.881], [6.172, 2.091, 14.584], [3.949, 4.829, 6.11], [0.362, 1.265, 5.76], [1.901, 1.433, 6.248], [4.692, 8.739, 5.626], [3.448, 8.959, 11.935], [2.369, 4.428, 6.24], [0.98, 9.34, 11.991], [0.579, 6.617, 7.684], [1.012, 5.892, 12.177], [2.362, 10.337, 12.403], [9.398, 4.539, 7.461], [5.057, 4.369, 8.311], [8.849, 8.543, 6.306], [2.846, 0.21, 5.734], [2.095, 7.982, 9.954], [0.757, 1.27, 8.998], [10.086, 7.746, 5.584], [2.122, 8.178, 6.105], [6.176, 9.903, 13.939], [8.831, 5.606, 11.775], [7.41, 8.107, 5.673], [7.438, 3.297, 8.686], [5.183, 2.526, 10.086], [5.612, 6.641, 6.92], [4.737, 7.961, 9.796], [3.492, 6.242, 11.326], [5.364, 5.053, 6.88], [10.33, 3.557, 11.974], [5.928, 8.867, 15.188], [6.166, 9.104, 7.744], [8.04, 3.655, 7.209], [4.653, 7.913, 14.949], [0.039, 5.07, 9.788], [8.59, 8.211, 9.483], [9.86, 1.13, 8.193], [0.851, 8.877, 10.441], [8.139, 0.912, 13.153], [0.864, 2.422, 10.066], [2.357, 2.89, 5.686], [8.004, 9.504, 10.192], [7.361, 6.026, 11.116], [6.804, 4.389, 6.399], [1.225, 2.669, 11.681], [1.598, 4.3, 7.696], [1.204, 1.275, 12.421], [5.981, 8.136, 6.436], [5.876, 1.139, 12.045], [1.528, 5.65, 5.485], [4.801, 1.108, 10.843], [9.491, 1.085, 6.606], [6.003, 3.744, 9.456], [8.904, 10.156, 6.154], [3.611, 9.394, 7.932], [0.962, 7.053, 6.166], [3.302, 0.877, 11.342], [10.025, 7.966, 10.261], [7.705, 6.862, 9.772], [0.769, 10.288, 9.648], [6.552, 4.669, 10.662], [6.545, 0.942, 13.552], [3.468, 7.799, 10.829], [8.875, 8.168, 7.88], [4.966, 9.235, 8.823], [0.256, 5.11, 8.199], [6.602, 6.772, 12.286], [10.322, 5.108, 11.397], [3.306, 9.262, 6.332], [2.586, 5.326, 12.354], [5.251, 0.06, 9.691], [8.444, 2.309, 6.386], [2.588, 7.01, 24.039], [2.657, 0.518, 20.41], [2.584, 1.761, 24.042], [4.548, 1.171, 18.192], [6.086, 9.45, 24.098], [7.777, 0.852, 18.242], [4.333, 1.8, 22.088], [2.29, 2.913, 19.61], [9.587, 5.639, 22.568], [4.336, 3.054, 23.672], [0.837, 8.302, 23.669], [0.757, 4.538, 16.19], [7.835, 8.303, 23.669], [0.896, 0.454, 18.372], [0.856, 7.056, 19.826], [9.554, 0.506, 20.452], [7.835, 1.803, 22.087], [0.836, 3.052, 23.67], [0.847, 1.579, 20.002], [2.587, 9.451, 24.101], [1.044, 8.237, 18.159], [0.838, 4.524, 22.281], [0.832, 1.802, 22.086], [2.587, 4.202, 24.099], [9.585, 7.007, 24.04], [7.834, 7.052, 22.085], [9.896, 2.895, 19.752], [2.491, 9.609, 18.661], [6.084, 7.009, 24.04], [9.586, 4.198, 24.093], [2.442, 8.233, 20.235], [2.589, 0.389, 22.573], [8.517, 6.694, 16.137], [6.086, 1.76, 24.042], [6.086, 5.639, 22.569], [0.8, 5.354, 18.401], [9.517, 5.734, 20.441], [7.903, 7.156, 19.962], [4.176, 1.992, 19.947], [7.836, 9.776, 22.282], [6.086, 0.389, 22.572], [9.587, 9.447, 24.093], [6.087, 4.201, 24.096], [8.014, 1.823, 19.96], [4.334, 7.05, 22.083], [4.557, 9.014, 19.147], [3.913, 6.331, 18.239], [7.558, 3.584, 19.165], [6.081, 6.336, 20.4], [4.336, 4.524, 22.282], [4.336, 8.301, 23.67], [10.224, 6.051, 15.302], [2.641, 4.076, 16.794], [7.837, 3.054, 23.67], [6.009, 10.204, 18.438], [9.315, 4.512, 18.793], [4.336, 9.774, 22.283], [2.605, 5.747, 20.453], [2.907, 4.665, 18.682], [4.241, 7.208, 19.958], [9.588, 0.389, 22.57], [0.84, 9.775, 22.283], [2.587, 5.638, 22.569], [7.836, 4.525, 22.281], [6.09, 0.915, 20.355], [7.152, 5.205, 15.349], [9.255, 8.508, 16.308], [8.272, 6.247, 18.092], [9.695, 8.179, 19.966], [9.587, 1.757, 24.042], [0.835, 7.05, 22.085], [7.334, 8.786, 19.048], [7.14, 7.762, 14.935], [6.041, 9.664, 16.545], [9.492, 3.897, 16.899], [2.839, 1.513, 15.727], [5.535, 6.121, 14.115], [4.648, 3.733, 19.182], [2.583, 10.267, 13.972], [8.277, 1.352, 10.614], [8.727, 8.834, 13.158], [3.287, 5.469, 13.775], [6.131, 3.388, 17.092], [2.964, 9.742, 16.818], [2.436, 3.76, 11.814], [9.518, 9.567, 18.249], [8.8, 3.247, 14.36], [2.103, 8.067, 15.354], [0.765, 3.158, 14.911]]}, "run_times": ["melt and quench of 2 cells with the learned potential PET-MAD, 64 runs (161 atoms): 1,948 to 7,378 s each on 4 vCPUs (AMD EPYC, Intel Xeon).", "r²SCAN relaxation in VASP, 126 runs (161 atoms): 1,208 to 7,001 s each on 16 vCPUs (AMD EPYC, Intel Xeon).", "HSE06 single point in VASP, 4 runs (161 atoms): 1,937 to 2,268 s each on 16 vCPUs (AMD EPYC)."]}